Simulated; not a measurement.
{"formula": "CsNbO(SO4)2", "space_group": "Pnma", "property": "relaxed structure and formation energy", "method": {"name": "r²SCAN", "program": "dft", "known_error": "On oxides and halides in our tests, it missed measured formation enthalpies by 0.07 eV per atom and volumes by 1% on average. Its competing phases and elements may have used any of our builds. Put on one zero, their energies agreed within 0.13 meV per atom in nine of ten, but about one magnetic run in fifty ended in another state."}, "notes": ["The hull is built from a list of measured and predicted phases of these elements, in the same method. Most of those were relaxed by a learned potential and then loosely by DFT, which in a few left the potential's cell as it was.", "In our tests the cohesive energies of 22 transition metals missed by 0.4 eV per atom on average, and a compound carries its elements' errors in proportion.", "A label such as S1 counts that element's sites, in the structure's order.", "The formation energy is relative to bcc Cs, bcc Nb, orthorhombic S₈ and O₂ molecules.", "Our list of phases has no other structure of this formula, so none was compared.", "In a wide-gap oxide of Ti, V, Nb, Ta, Mo or W, the gap in r²SCAN is typically 0 to 15% below the measured edge of absorption, by our tests."], "values": {"formation_energy_eV_per_atom": -1.976, "energy_above_hull_meV_per_atom": 0, "cohesive_energy_eV_per_atom": 4.94, "band_gap_eV": 3.4, "gap_is_direct": true, "least_direct_gap_eV": 3.4, "density_g_per_cm3": 3.47, "volume_Å3_per_atom": 15.97, "magnetic_order": "none", "dimensions_of_bonding": 3, "is_polar": false, "nearest_neighbours_Å": {"S–O": 1.43, "Nb–O": 1.7, "Cs–O": 2.95}, "neighbours": {"Cs": "12 O at 2.95 to 3.76 Å [2 more O at 4.12 Å]", "Nb": "6 O (1 at 1.70, 4 at 1.99 to 2.06 and 1 at 2.36 Å) [NbO₆ octahedron, uneven bonds, angles 79 to 101°]", "S1 and S2": "4 O at 1.43 to 1.53 Å", "O1": "1 S at 1.44 Å and 3 Cs (2 at 3.16 and 1 at 3.76 Å)", "O2": "1 S at 1.43 Å and 1 Cs at 2.95 Å", "O3": "1 S at 1.46 Å, 1 Nb at 2.36 Å (S–O–Nb 134°) and 1 Cs at 3.69 Å", "O4": "1 Nb at 1.70 Å and 2 Cs at 3.61 Å", "O5": "1 S at 1.44 Å and 3 Cs (2 at 3.25 and 1 at 3.59 Å)", "O6": "1 S at 1.53 Å and 1 Nb at 1.99 Å (S–O–Nb 149°)", "O7": "1 S at 1.51 Å, 1 Nb at 2.06 Å (S–O–Nb 147°) and 1 Cs at 3.33 Å"}, "shortest_distances_of_other_pairs_Å": {"Cs–S": 3.92}, "lowest_mixture_of_other_formulas": [{"formula": "Nb2O2(SO4)3", "space_group": "Pna2_1", "share_of_atoms": 0.487, "formation_energy_eV_per_atom": -1.872, "structure_is_from": "the Materials Project"}, {"formula": "Cs2S2O7", "space_group": "P-1", "share_of_atoms": 0.423, "formation_energy_eV_per_atom": -1.809, "structure_is_by_analogy": true}, {"formula": "Nb2O5", "space_group": "C2/c", "share_of_atoms": 0.09, "formation_energy_eV_per_atom": -2.889, "structure_is_from": "the Materials Project"}], "energy_above_that_mixture_meV_per_atom": -39}, "measured": ["Measured: volume 15.39 Å³/atom (diffraction)."], "structure": {"cell": {"a": 17.823, "b": 5.216, "c": 8.932}, "sites": [["Cs", "4c", 0.072, 0.25, 0.1535], ["Nb", "4c", 0.3151, 0.25, 0.0597], ["S", "4c", 0.0682, 0.25, 0.6267], ["S", "4c", 0.2979, 0.25, 0.4539], ["O", "4c", 0.0153, 0.25, 0.7485], ["O", "4c", 0.0394, 0.25, 0.477], ["O", "4c", 0.2649, 0.25, 0.3041], ["O", "4c", 0.3471, 0.25, 0.8809], ["O", "4c", 0.3785, 0.25, 0.4598], ["O", "8d", 0.1211, 0.0227, 0.6496], ["O", "8d", 0.2311, 0.5198, 0.0384]], "relaxed_in": "r²SCAN", "before_relaxation": {"source": "a calculated one from the Materials Project", "space_group": "Pnma", "cell": {"a": 18.69, "b": 5.262, "c": 9.186}, "sites": [["Cs", "4c", 0.071, 0.25, 0.1681], ["Nb", "4c", 0.3148, 0.25, 0.067], ["S", "4c", 0.0718, 0.25, 0.6318], ["S", "4c", 0.2954, 0.25, 0.462], ["O", "4c", 0.021, 0.25, 0.751], ["O", "4c", 0.0436, 0.25, 0.4858], ["O", "4c", 0.2675, 0.25, 0.3127], ["O", "4c", 0.3485, 0.25, 0.891], ["O", "4c", 0.3726, 0.25, 0.4763], ["O", "8d", 0.1227, 0.0232, 0.6543], ["O", "8d", 0.2342, 0.5198, 0.0427]]}}, "notes_on_the_results": {"notes": ["DFT reaches this structure both by itself and after a learned potential has taken the relaxation's first steps. No distortion of lower symmetry was looked for, except any that an order of spins or orbitals brings, so the crystal may be unstable against one.", "Through its 6 O, Nb shares corners with 5 S. Through its 4 O, S1 shares corners with 2 Nb. Through its 4 O, S2 shares corners with 3 Nb. That count leaves out Cs.", "The relaxed crystal is itself among the listed phases, one from the Materials Project, and the Materials Project or the COD lists a sample in its space group.", "No moments survive from a start with parallel spins.", "The band gap is direct, at Γ. The valence bands are as high at a point near k = (0, 0.17, 0), to within 0.01 eV. Here k is in the reciprocal axes of the conventional cell."]}, "run_times": {"relaxation_and_ground_state": ["The learned potential PET-MAD, first guess at the structure, which DFT may not use (52 atoms): 20 s on 4 vCPUs (AMD EPYC).", "r²SCAN single point, 3 runs (52 atoms): from 14 s to 35 s (both of those: 12 k-points, spin-polarised) on 16 vCPUs (AMD EPYC), summing to 66 s.", "r²SCAN relaxation, 2 runs (52 atoms): 24 s (8 k-points, 10 steps) and 25 s (12 k-points, 9 steps) on 16 vCPUs (AMD EPYC).", "r²SCAN single point with band energies, 3 runs (52 atoms, 12 k-points): from 10 s (bands at 6 k-points) to 22 s (bands at 10 k-points) on 16 vCPUs (AMD EPYC), summing to 51 s.", "Together these used 46 vCPU-minutes."]}}